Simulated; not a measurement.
{"reaction": "[Co(H₂O)₆]²⁺ + N₂H₄ ⇌ [Co(N₂H₄)(H₂O)₅]²⁺ + H₂O", "what": "Binding of N₂H₄, to give Co(II) with 1 × hydrazine, at a net charge of +2", "ligand": {"name": "hydrazine", "as_a_neutral_molecule": "N₂H₄", "SMILES_without_its_movable_protons,_and_with_its_donors_numbered": "[NH2:1][NH2:2]"}, "about": "An equilibrium in water at 25 °C and infinite dilution, of the sort that decides what wet etches, cleans and polishes dissolve and keep in solution. A complex here has one central atom, and is given in its lowest form found, with whatever number of bound waters that has. Ions and ligands are crossed to fill series, so many of these species would really precipitate, polymerise or react further, or form too slowly to be seen, and none of that is considered.", "series": ["Binding of N₂H₄, to give M(II) with 1 × hydrazine, at a net charge of +2", "Binding of L, with a charge of 0, to give Co(II) with 1 × L, at a net charge of +2", "Binding of N₂H₄, to give Co(II) with n × hydrazine, at a net charge of +2"], "method": {"solvent": "There are two models of the water, both inside a continuum. The fuller one gives each solute 12 explicit outer waters, beyond any that are bound to its centre. The other has no outer waters. The continuum has no hydrogen bonds, and hydrates small or highly charged ions too weakly, so without outer waters a reaction that neutralises charge is often too favourable by many powers of ten.", "structures": "The learned potential OrbMol-v2, with a cheap continuum and corrections from DFT, searched the number of bound waters, the donors, the protons' places, the shape and the conformation. The lowest forms were then relaxed in B3LYP-D4 by PySCF, in C-PCM water with SMD's radii, with def2-SVP on H to F, def2-TZVP on heavier atoms (less the main groups' f functions), and diffuse functions on N, chalcogens and halogens. They were ranked by their free energy in ωB97M-V, the main method, less 8 kJ/mol for each bound water, which is our estimate of its gain from outer waters. The lowest was given outer waters, as were any close second and any likely form with one or two more bound waters, which may last only among outer ones. The lowest of those was then taken, by that method and the potential's vibrations, or by DFT's own where those were in doubt. It's used in every method. The model with no outer waters uses the form from which that cluster was begun, which needn't be its own lowest. Except under its clusters, a species is described below as it is with no outer waters.", "outer_waters": "The learned potential searched about 250 arrangements of the outer waters on that form, and B3LYP-D4 relaxed the whole of the likeliest cluster in which the solute keeps its protons and ligands. Its vibrations are from one-sided differences of DFT's forces, less the potential's estimate of their anharmonic error. A solute X has the chemical potential of X(H₂O)₁₂, less that of (H₂O)₁₂ at a twelfth of the liquid's concentration. One minimum so stands for the liquid's many arrangements. Bound waters may come off as it relaxes, which leaves more than 12 outer ones, and those further ones are subtracted at water's own chemical potential. The solute's conformation isn't searched again among the waters, so it may keep an inner hydrogen bond that they would really open. A free ligand, or an ion with only water's ligands, usually has the mean of two or three independent searches. Any CCSD(T) value with outer waters is ωB97M-V's, plus what CCSD(T) changes in the reaction without them, in which each proton is for this counted as H₃O⁺ less H₂O. There is none if a species has another form among the waters.", "free_energies": "All methods share the terms for nuclear motion: a rigid rotor with B3LYP-D4's unscaled harmonic vibrations, from differences of its forces, with Grimme's free-rotor entropy for modes under about 100 cm⁻¹. Small imaginary wavenumbers, which waters' nearly free turns often give, count as real. The terms include the spin's multiplicity and the symmetry number, which for a complex and its clusters is that of its donors on the nearest ideal polyhedron, halved if it's chiral and its ligand isn't. A linear complex has the whole molecule's, if that is larger. Other forms, conformers and orbital degeneracy aren't counted. Solutes are at 1 mol/L, and water is the pure liquid.", "energies": "Final energies are single points by PySCF, in the def2-TZVPD basis with density fitting, in SMD's continuum of water at 25 °C, with SMD18's radii for Br and I and at least 2 Å for each metal. Elements past Kr have def2's scalar-relativistic core potentials, and there is no other relativity, no spin–orbit coupling and no counterpoise correction. The second continuum is C-PCM, with 1.2 times the van der Waals radii (1.32 Å for H, and at least 2.4 Å for metals) and no surface tensions. The values in a vacuum are on the same structures. There most ions with two or more negative charges don't bind their last electrons, which only the basis holds in. Open shells are unrestricted. Several fillings of the centre's open shell were tried where its levels lie close.", "water": "With outer waters, a water molecule's chemical potential is the step from (H₂O)₁₂ to (H₂O)₁₃, by the means of about 16 searches of each. Without them, it's that of one molecule in the continuum, at 55.34 mol/L.", "properties": "Charges, spins and Wiberg's bond orders are of ωB97M-V's orbitals in SMD, in intrinsic atomic orbitals that are built on the free atoms' Hartree–Fock orbitals. The frontier levels are that calculation's too, where the lowest empty one is often a diffuse state, and the dipole is about the centre of mass.", "tests": "Of 464 species that were searched again with twice the starts, 13 came out over 14 kJ/mol lower with outer waters, which is 2.5 powers of ten in a constant, and 13 as much higher. The largest fall was 25 kJ/mol. Of 925 searches of outer waters on ions that had several, 1 ended over 25 kJ/mol above their middle one, or the lower of two. Such a stray is left out, but wouldn't be noticed in a complex with a ligand, which nearly always has only one. In 189 reactions with no outer waters, ωB97M-V/def2-QZVPPD was 2.9 kJ/mol from the main method on average (4.2% of their free energies' mean size). In 189 reactions with no outer waters, ωB97M-V by Psi4 was 0.9 kJ/mol from the main method on average (1.3% of their free energies' mean size).", "runs": "The runs below include those on rival forms, whose warnings needn't apply to the forms that are used."}, "results": [{"model": "with 12 outer waters", "equation": "[Co(H₂O)₆]²⁺ + N₂H₄ ⇌ [Co(N₂H₄)(H₂O)₅]²⁺ + H₂O", "known_error": "Against 553 binding constants that were measured, or follow from measured constants, ωB97M-V's values with 12 outer waters were 2.5 powers of ten off on average (50% of their mean size), with a mean error of +1.8. The other methods' average misses were: PBE0-D3(BJ) 3.3, r²SCAN-D4 2.9, CCSD(T) 2.5 (on 131). Between like-charged cases that differ only in the ion or the ligand, the 2741 changes were off by 67% of their measured mean size, and 92% of the 1754 of a power of ten or more had the right sign. Within one oxidation state, the 2708 changes were off by 67% of their measured mean size, and 92% of the 1736 of a power of ten or more had the right sign. The check of ωB97M-V, whose marks were 2 powers of ten, 50% and 85%, was missed. For the 270 with a ligand that we class, like this one, as binding by one donor, the mean error was +0.3, with a standard deviation of 1.9. For the 78 with this case's charges, the mean error was +2.4, with a standard deviation of 1.8. For the 52 with this ion, the mean error was +2.8, with a standard deviation of 2.4. Too few have this ligand to give an error for those.", "scatter": "Independent searches of one solute's outer waters scatter by about 6 kJ/mol, which here is a standard deviation of about 1.3 in the value.", "log₁₀ K of binding": {"ωB97M-V": 2.9, "PBE0-D3(BJ)": 3.4, "r²SCAN-D4": 2.4}, "agreement": "The 3 methods agree in sign, and span 1.0, or 34% of ωB97M-V's value. They share the structures and the model of the water, whose errors aren't in that spread."}, {"model": "with no outer waters", "equation": "[Co(H₂O)₆]²⁺ + N₂H₄ ⇌ [Co(N₂H₄)(H₂O)₅]²⁺ + H₂O", "known_error": "Against 553 binding constants that were measured, or follow from measured constants, ωB97M-V's values with no outer waters were 9.3 powers of ten off on average (185% of their mean size), with a mean error of +9.3. The other methods' average misses were: PBE0-D3(BJ) 10.0, r²SCAN-D4 10.1, LC-ωPBE-D3(BJ) 10.4, CCSD(T) 9.1 (on 188). Between like-charged cases that differ only in the ion or the ligand, the 2741 changes were off by 121% of their measured mean size, and 93% of the 1754 of a power of ten or more had the right sign. Within one oxidation state, the 2708 changes were off by 120% of their measured mean size, and 93% of the 1736 of a power of ten or more had the right sign. The check of ωB97M-V, whose marks were 2 powers of ten, 50% and 85%, was missed. For the 270 with a ligand that we class, like this one, as binding by one donor, the mean error was +6.9, with a standard deviation of 5.1. For the 78 with this case's charges, the mean error was +4.3, with a standard deviation of 3.5. For the 52 with this ion, the mean error was +7.8, with a standard deviation of 5.1. Too few have this ligand to give an error for those.", "log₁₀ K of binding": {"ωB97M-V": 4.5, "PBE0-D3(BJ)": 5.5, "r²SCAN-D4": 5.5, "LC-ωPBE-D3(BJ)": 5.4}, "agreement": "The 4 methods agree in sign, and span 1.0, or 22% of ωB97M-V's value. They share the structures and the model of the water, whose errors aren't in that spread.", "in_another_continuum": {"ωB97M-V in C-PCM": 4.7}}], "free_energy's_parts_kJ_per_mol": {"ωB97M-V energy in a vacuum": -87.1, "ωB97M-V SMD solvation": 43.2, "B3LYP-D4 nuclear motion, with spin and symmetry": 18.3, "total with no outer waters": -25.5, "ωB97M-V change to the model with outer waters": 9.1, "total with 12 outer waters": -16.4}, "species": [{"species": "[Co(H₂O)₆]²⁺", "spin": "quartet", "spins_tried": ["quartet"], "ωB97M-V_⟨S²⟩": 3.754, "coordination_number": 6, "shape": "octahedral", "bonds_to_the_centre": [{"donor": "H₂O", "B3LYP-D4_lengths_Å": [2.112, 2.113, 2.113, 2.126, 2.126, 2.126], "ωB97M-V_bond_orders": [0.16, 0.16, 0.16, 0.16, 0.16, 0.16]}], "ωB97M-V_charges_e": {"Co": 1.44, "H₂O, on average": 0.09}, "ωB97M-V_spin_on_the_centre": 2.8, "most_positive_proton": {"on": "O", "ωB97M-V_charge_e": 0.436, "B3LYP-D4_bond_length_Å": 0.971}, "ωB97M-V_levels_eV": {"highest filled": -10.672, "lowest empty": 0.311}, "ωB97M-V_dipole_D": 8.37, "ωB97M-V_SMD_solvation_energy_kJ_per_mol": -928.8, "B3LYP-D4_zero_point_energy_kJ_per_mol": 384.8, "B3LYP-D4_symmetric_stretch_of_the_bonds_to_the_centre_cm⁻¹": 346, "symmetry_number": 24, "searched": {"relaxations by the learned potential": 396, "constitutions ranked by DFT": 13, "forms that DFT began to relax": 12}, "other_forms": [{"form": "[Co(H₂O)₅]²⁺", "spin": "quartet", "shape": "trigonal bipyramidal", "donors": {"H₂O": 5}, "free_energy_above_it_with_no_outer_waters_kJ_per_mol": {"ωB97M-V": 27.5, "PBE0-D3(BJ)": 23.6, "r²SCAN-D4": 29.8, "LC-ωPBE-D3(BJ)": 21.7}}], "its_clusters_with_outer_waters": [{"hydrogen_bonds_given_to_the_outer_waters": 12, "hydrogen_bonds_taken_from_them": 6, "ωB97M-V_charge_on_them_e": 0.52, "B3LYP-D4_bonds_to_the_centre_Å": {"H₂O": [2.138, 2.142, 2.143, 2.153, 2.156, 2.156]}, "ωB97M-V_chemical_potential_less_that_with_no_outer_waters_kJ_per_mol": -12.3}, {"hydrogen_bonds_given_to_the_outer_waters": 12, "hydrogen_bonds_taken_from_them": 3, "ωB97M-V_charge_on_them_e": 0.63, "B3LYP-D4_bonds_to_the_centre_Å": {"H₂O": [2.072, 2.134, 2.137, 2.148, 2.15, 2.172]}, "ωB97M-V_chemical_potential_less_that_with_no_outer_waters_kJ_per_mol": -23.4}, {"hydrogen_bonds_given_to_the_outer_waters": 12, "hydrogen_bonds_taken_from_them": 4, "ωB97M-V_charge_on_them_e": 0.59, "B3LYP-D4_bonds_to_the_centre_Å": {"H₂O": [2.073, 2.13, 2.151, 2.156, 2.162, 2.167]}, "ωB97M-V_chemical_potential_less_that_with_no_outer_waters_kJ_per_mol": -14.9}]}, {"species": "N₂H₄", "spin": "singlet", "most_positive_proton": {"on": "N", "ωB97M-V_charge_e": 0.305, "B3LYP-D4_bond_length_Å": 1.021}, "ωB97M-V_most_negative_donor's_charge_e": -0.59, "ωB97M-V_levels_eV": {"highest filled": -9.642, "lowest empty": 1.59}, "ωB97M-V_dipole_D": 2.79, "ωB97M-V_SMD_solvation_energy_kJ_per_mol": -22.7, "B3LYP-D4_zero_point_energy_kJ_per_mol": 139.0, "symmetry_number": 2, "searched": {"relaxations by the learned potential": 132, "constitutions ranked by DFT": 1, "forms that DFT began to relax": 2}, "its_clusters_with_outer_waters": [{"hydrogen_bonds_given_to_the_outer_waters": 0, "hydrogen_bonds_taken_from_them": 2, "ωB97M-V_charge_on_them_e": -0.22, "ωB97M-V_chemical_potential_less_that_with_no_outer_waters_kJ_per_mol": -5.0}, {"hydrogen_bonds_given_to_the_outer_waters": 0, "hydrogen_bonds_taken_from_them": 2, "ωB97M-V_charge_on_them_e": -0.22, "ωB97M-V_chemical_potential_less_that_with_no_outer_waters_kJ_per_mol": 3.2}, {"hydrogen_bonds_given_to_the_outer_waters": 1, "hydrogen_bonds_taken_from_them": 2, "ωB97M-V_charge_on_them_e": -0.2, "ωB97M-V_chemical_potential_less_that_with_no_outer_waters_kJ_per_mol": -6.1}]}, {"species": "[Co(N₂H₄)(H₂O)₅]²⁺", "spin": "quartet", "spins_tried": ["quartet"], "ωB97M-V_⟨S²⟩": 3.755, "coordination_number": 6, "shape": "octahedral", "opposite_each_other": ["H₂O and H₂O", "H₂O and H₂O", "H₂O and amine N of N₂H₄"], "bonds_to_the_centre": [{"donor": "amine N of N₂H₄", "B3LYP-D4_lengths_Å": [2.148], "ωB97M-V_bond_orders": [0.21]}, {"donor": "H₂O", "B3LYP-D4_lengths_Å": [2.125, 2.126, 2.133, 2.14, 2.142], "ωB97M-V_bond_orders": [0.16, 0.16, 0.15, 0.16, 0.15]}], "ωB97M-V_charges_e": {"Co": 1.42, "N₂H₄": 0.2, "H₂O, on average": 0.08}, "ωB97M-V_spin_on_the_centre": 2.79, "most_positive_proton": {"on": "O", "ωB97M-V_charge_e": 0.436, "B3LYP-D4_bond_length_Å": 0.971}, "ωB97M-V_levels_eV": {"highest filled": -9.931, "lowest empty": 0.427}, "ωB97M-V_dipole_D": 3.43, "ωB97M-V_SMD_solvation_energy_kJ_per_mol": -877.5, "B3LYP-D4_zero_point_energy_kJ_per_mol": 470.7, "symmetry_number": 4, "searched": {"relaxations by the learned potential": 176, "constitutions ranked by DFT": 12, "forms that DFT began to relax": 9}, "B3LYP-D4_harmonic_wavenumbers_cm⁻¹": "89i 41 76 85 93 97 108 125 133 138 146 158 174 193 237 240 270 302 313 319 334 367 375 392 404 421 430 544 555 566 574 583 596 878 983 1088 1123 1264 1400 1575 1582 1582 1584 1585 1611 1622 3264 3439 3465 3523 3551 3749 3751 3752 3752 3796 3825 3826 3827 3827", "B3LYP-D4_atoms_Å": "Co 0.000 0.000 0.000; N 1.255 -0.833 1.532; N 0.471 -1.641 2.431; H 1.836 -0.158 2.041; H 1.904 -1.460 1.048; H -0.761 -2.101 1.131; H 1.082 -2.157 3.070; O 1.098 -0.865 -1.624; O -1.334 0.723 -1.488; O -1.175 1.032 1.451; O 1.315 1.657 -0.213; O -1.200 -1.744 0.311; H 1.240 2.150 -1.047; H 0.744 -1.701 -1.968; H -2.256 0.426 -1.413; H -1.130 -2.435 -0.366; H -0.742 1.281 2.284; H 1.272 2.327 0.489; H -2.002 0.595 1.710; H 2.040 -1.033 -1.459; H -1.075 0.539 -2.405; H -0.090 -1.006 3.005", "its_clusters_with_outer_waters": [{"hydrogen_bonds_given_to_the_outer_waters": 11, "hydrogen_bonds_taken_from_them": 5, "ωB97M-V_charge_on_them_e": 0.37, "B3LYP-D4_bonds_to_the_centre_Å": {"amine N of N₂H₄": [2.156], "H₂O": [2.108, 2.125, 2.173, 2.179, 2.179]}, "ωB97M-V_chemical_potential_less_that_with_no_outer_waters_kJ_per_mol": -19.4}], "the_first_cluster's_B3LYP-D4_atoms_Å": "Co 0.000 0.000 0.000; N 1.379 -0.531 1.570; N 0.837 -1.392 2.584; H 1.735 0.336 1.988; H 2.177 -1.012 1.148; H -0.488 -2.670 0.108; H 1.427 -1.372 3.420; O 1.408 -0.563 -1.488; O -1.509 0.771 -1.369; O -1.422 0.266 1.534; O 0.842 2.001 0.074; O -0.922 -1.934 -0.397; H 0.157 2.662 -0.190; H 0.961 -1.021 -2.239; H -2.352 0.313 -1.150; H -0.783 -2.131 -1.350; H -1.399 1.073 2.119; H 1.134 2.251 0.990; H -2.341 0.122 1.246; H 1.934 0.191 -1.846; H -1.369 0.655 -2.346; H -0.079 -1.017 2.840; O -2.447 4.310 1.567; H -2.084 4.054 0.685; H -2.148 5.221 1.710; O 2.501 1.843 -2.078; H 2.032 2.080 -1.241; H 3.426 2.107 -1.965; O 1.437 2.375 2.664; H 0.492 2.465 2.950; H 1.886 3.179 2.964; O 0.512 -3.638 1.113; H 0.628 -2.914 1.808; H 0.186 -4.425 1.574; O -1.061 0.483 -4.015; H -0.305 1.099 -4.217; H -1.783 0.727 -4.614; O -1.332 3.415 -0.780; H -1.298 3.971 -1.573; H -1.581 2.509 -1.088; O -0.263 -1.944 -3.113; H -0.625 -1.174 -3.614; H -0.023 -2.617 -3.768; O 1.004 2.175 -4.367; H 1.590 2.097 -3.577; H 1.571 1.972 -5.126; O -3.430 -0.802 -0.180; H -2.730 -1.489 -0.235; H -4.258 -1.226 -0.449; O -1.229 2.414 3.094; H -1.652 2.339 3.982; H -1.681 3.159 2.621; O -2.400 2.193 5.580; H -3.068 1.490 5.614; H -1.768 1.961 6.279; O 2.710 -2.950 -0.545; H 1.995 -3.306 0.021; H 2.340 -2.113 -0.891"}], "run_times": ["a search by a learned potential (OrbMol-v2, with a cheap continuum), with single points by B3LYP-D4 in C-PCM water in PySCF, 4 runs (3 to 22 atoms): 18 to 286 s each on 8 vCPUs (AMD EPYC).", "relaxation of the likeliest forms by B3LYP-D4 in C-PCM water, in PySCF, 4 runs (22 to 25 atoms): 278 to 1,841 s each on 8 vCPUs (AMD EPYC, Intel Xeon).", "a search by a learned potential (OrbMol-v2, with a cheap continuum), with single points and forces by B3LYP-D4 in C-PCM water in PySCF, 2 runs (22 to 25 atoms): 264 to 509 s each on 8 vCPUs (AMD EPYC).", "relaxation of the likeliest forms by B3LYP-D4 in C-PCM water, in PySCF, 2 runs (3 to 6 atoms): 17 to 38 s each on 4 vCPUs (AMD EPYC, Intel Xeon).", "vibrations by B3LYP-D4 in C-PCM water, in PySCF, 2 runs (3 to 6 atoms): 5 to 16 s each on 4 vCPUs (AMD EPYC).", "def2-TZVPD single points in PySCF, in four functionals in SMD water, and in ωB97M-V also in C-PCM and a vacuum, 10 runs (3 to 22 atoms): 11 to 822 s each on 4 vCPUs (AMD EPYC).", "vibrations by B3LYP-D4 in C-PCM water, in PySCF, 3 runs (16 to 22 atoms): 251 to 566 s each on 16 vCPUs (AMD EPYC, Intel Xeon).", "a search of outer waters by a learned potential (OrbMol-v2, with a cheap continuum), 7 runs (42 to 58 atoms): 464 to 1,334 s each on 32 vCPUs (AMD EPYC, Intel Xeon).", "relaxation with outer waters by B3LYP-D4 in C-PCM water, in PySCF, 7 runs (42 to 58 atoms): 458 to 1,806 s each on 16 vCPUs (AMD EPYC, Intel Xeon).", "vibrations with outer waters by B3LYP-D4 in C-PCM water, in PySCF, 16 runs (42 to 58 atoms): 959 to 2,063 s each on 32 vCPUs (AMD EPYC, Intel Xeon).", "def2-TZVPD single points in PySCF, in three functionals in SMD water, 3 runs (55 atoms): 1,372 to 1,709 s each on 16 vCPUs (AMD EPYC).", "def2-TZVPD single points in PySCF, in three functionals in SMD water, 3 runs (42 atoms): 605 to 648 s each on 8 vCPUs (AMD EPYC).", "def2-TZVPD single points in PySCF, in three functionals in SMD water (58 atoms): 1,015 s on 32 vCPUs (AMD EPYC)."]}